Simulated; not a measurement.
{"formula": "NaYbP2O7", "space_group": "P2_1/c", "property": "effective masses", "method": {"name": "r²SCAN without spin–orbit coupling or phonons, as the bare bands' conductivity masses, averaged over each edge's carriers at 300 K", "program": "The DFT code and BoltzTraP2 26.3.1"}, "notes": ["A carrier's mass is the harmonic mean over directions.", "The distance to the next band is the least at one k-point, among the states within 0.1 eV of the edge.", "A density-of-states mass is that of one band with both spins which would hold as many carriers.", "Spin–orbit coupling on its heavy atoms can change the masses markedly.", "The moments are held in their order, which a real crystal may have lost at 300 K. Another order, even of nearly the same energy, can halve or double a heavy mass.", "Values are capped at 50 mₑ. A heavier mass is only rough, and the interpolation's noise can make it far too light.", "Coordinates of k are in the reciprocal axes of the conventional cell.", "The remaining notes are on the crystal's structure and ground state.", "r²SCAN binds trivalent Yb too weakly, by about 0.6 eV for each Yb atom beyond its usual error, and divalent YbCl₂ by 0.4, in our tests against measurement. It also puts Yb's filled 4f levels too high, which narrows the gap of a compound of divalent Yb or closes it.", "Beside the open 4f shell of trivalent Ce, Eu or Yb, the gap in r²SCAN usually opens at the 4f levels, and was 4 to 8 times too narrow in our tests on five oxides.", "With spin–orbit coupling a gap in r²SCAN is usually too narrow, so it needn't be nearer the real one than the gap without.", "r²SCAN can choose the wrong magnetic order, or give one to a crystal that really has none."], "caution": "Some of these results are doubtful; see the notes after them.", "structure": {"cell": {"a": 9.04, "b": 5.336, "c": 13.922, "beta": 116.39}, "sites": [["Na", "4e", 0.0548, 0.225, 0.1939], ["Yb", "4e", 0.2456, 0.237, 0.9766], ["P", "4e", 0.188, 0.7177, 0.118], ["P", "4e", 0.3168, 0.7497, 0.8467], ["O", "4e", 0.0285, 0.7019, 0.621], ["O", "4e", 0.1893, 0.063, 0.5976], ["O", "4e", 0.2098, 0.5336, 0.8528], ["O", "4e", 0.2311, 0.6289, 0.543], ["O", "4e", 0.2297, 0.5016, 0.3397], ["O", "4e", 0.3314, 0.7208, 0.7362], ["O", "4e", 0.4912, 0.738, 0.9336]], "relaxed_in": "r²SCAN", "starting_structure": "a measured one from the Crystallography Open Database"}, "values": {"electron_mass_mₑ": "over 50", "electron_masses_by_direction_mₑ": {"along a": "over 50", "along b": "over 50", "normal to the ab plane": "over 50"}, "electron_density_of_states_mass_mₑ": 25, "effective_density_of_conduction_states_at_300_K_per_cm3": 3.2e+21, "conduction_bottom_at": "zone-boundary point k = (0.5, 0.5, 0)", "distance_to_the_next_conduction_band_of_its_spin_eV": 0.0, "distance_to_the_conduction_bottom_of_the_other_spin_eV": 4.77, "hole_mass_mₑ": 34, "hole_masses_by_direction_mₑ": {"along b": 22, "along a": 24, "normal to the ab plane": "over 50"}, "hole_density_of_states_mass_mₑ": 15, "effective_density_of_valence_states_at_300_K_per_cm3": 1.5e+21, "valence_top_at": "near k = (0.21, 0.29, 0.07)", "distance_to_the_next_valence_band_of_its_spin_eV": 0.0, "distance_to_the_valence_top_of_the_other_spin_eV": 0.37}, "ground_state": {"method": "r²SCAN", "program": "dft", "energy_above_hull_meV_per_atom": 4, "magnetic_order": "ferromagnetic", "kind_of_order_is_decided_in_this_method": false}, "notes_on_the_results": {"notes": ["The conduction band comes within 0.02 eV of its bottom at a point near k = (0.21, 0.29, 0.07) too.", "Electrons, whose edge lies at the zone-boundary point k = (0.5, 0.5, 0): 170 mₑ along a, 210 along b and over 6000 normal to the ab plane, with a harmonic mean of 280. Their band comes within 0.02 eV of that edge at a point near k = (0.21, 0.29, 0.07), where the gap counts as direct. Their density-of-states mass, that of one band with both spins which would hold as many carriers as all their valleys do, is 25.3 mₑ. Two bands of one spin meet at the edge, to within 5 meV. The other spin's edge lies about 4.77 eV higher.", "Holes, whose edge lies at a point near k = (0.21, 0.29, 0.07): 21.5 mₑ along b, 24.4 along a and 980 normal to the ab plane, with a harmonic mean of 33.9. Their density-of-states mass, that of one band with both spins which would hold as many carriers as all their valleys do, is 15.3 mₑ. At the edge's own wavevector, the next band of its spin lies 0.02 eV lower. Among the states within 0.1 eV of the edge, that vertical distance falls to zero. The other spin's edge lies about 0.37 eV lower.", "HSE06 puts the conduction bottom at zone-boundary point k = (0, 0, 0.5), so the electrons' masses may differ from these.", "HSE06 puts the valence top at zone-boundary point k = (0, 0, 0.5), so the holes' masses may differ from these.", "The gap of these bands, 1.05 eV, is well under HSE06's, 5.01, so their edges may be other states than the real ones, or have other shapes.", "The remaining notes are on the crystal's structure and ground state.", "The magnetic order is undecided, since the lowest states are too close to rank with confidence.", "The gap depends on the order: in r²SCAN and on the same k-points, another state, with opposed spins and no net moment, has a gap that is 0.06 eV wider.", "The ground state's band edges weren't searched for again with spin–orbit coupling, so its gap with that may be too wide."], "on_the_method": {"known_error": "We have no test on magnets or on bands as narrow as its electrons' and holes', whose masses depend strongly on the functional, and whose real carriers often hop as small polarons."}}, "run_times": {"this_property": ["r²SCAN single point with band energies, 7 runs (44 atoms, 72 k-points, spin-polarised): from 60 s (bands at 2 k-points) to 3.6 min (bands at 160 k-points) on 16 vCPUs (AMD EPYC), summing to 17 min.", "BoltzTraP2, band interpolation and Boltzmann transport (44 atoms, 25 bands, 95 irreducible k-points): 4 s on 4 vCPUs (AMD EPYC).", "Together these used 4.6 vCPU-hours."]}}